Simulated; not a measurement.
{"formula": "Hf6Zr2N", "space_group": "Fm-3m", "property": "electric field gradients and quadrupole couplings", "method": {"name": "r²SCAN", "program": "dft", "known_error": "In our tests on 74 crystals, 83 quadrupole couplings of various elements lay typically 10% from the measured ones, and within 25% four times in five, though small ones can be far off."}, "notes": ["The gradients are for atoms at rest. Vzz is the tensor's principal value of largest size. A coupling is the size of eQVzz/h, for the isotope's tabulated quadrupole moment Q (Stone, IAEA, INDC(NDS)-0833, 2021).", "Spin–orbit coupling is left out, which can move the gradients at and beside Hf. In our tests it moved some heavy elements' by next to nothing, and Bi's in Bi₂Se₃ by over half."], "structure": {"cell": {"a": 9.01}, "sites": [["Hf", "24e", 0.2503, 0, 0], ["Zr", "8c", 0.25, 0.25, 0.25], ["N", "4a", 0, 0, 0]], "relaxed_in": "r²SCAN", "starting_structure": "a calculated one from the Alexandria database"}, "values": {"sites": {"Hf": {"Vzz_1e21_V_per_m2": -12.2, "asymmetry": 0.0, "Vzz_axis": "along ⟨100⟩ (towards a neighbouring N)", "isotope": "177Hf", "quadrupole_coupling_size_MHz": 994, "highest_NQR_line_MHz": 213}, "Zr": {"Vzz_1e21_V_per_m2": 0.0}, "N": {"Vzz_1e21_V_per_m2": 0.0}}}, "ground_state": {"method": "r²SCAN", "program": "dft", "energy_above_hull_meV_per_atom": 97, "magnetic_order": "none"}, "notes_on_the_results": {"notes": ["Among the atoms of Hf, Vzz lies along 3 different directions."]}, "run_times": {"this_property": ["r²SCAN single point with electric field gradients, 2 runs (9 atoms): 17 s (1,024 k-points) and 24 s (13×13×13 k-mesh) on 4 vCPUs (AMD EPYC)."]}}